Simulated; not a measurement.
{"formula": "Pr2MoB2O9", "space_group": "P-1", "property": "band gap under pressure", "method": {"name": "r²SCAN, from cells of slightly less and more volume with the shape and atoms relaxed, at 0 K", "program": "our DFT code", "known_error": "In our tests of r²SCAN on nine mostly stiff crystals without moments, the gap's dE/d ln V was on average 1.0 eV from the measured one and its dE/dP 7 meV per GPa, though a soft crystal's error per GPa can be many times that; none of those tests used our PAW files with 4f in the core."}, "notes": ["With 4f held in the core, the band edges are those of the other electrons, and the real crystal may have a 4f level between them.", "The remaining notes are on the crystal's structure and ground state.", "Pr is calculated as trivalent, with its 4f electrons held in the core, so their moment and levels are left out. Its PAW file is pslibrary's, regenerated with an added f projector that was set by agreement with VASP.", "Pr's filled 4f level can really lie above the anions' bands, and narrow the gap greatly.", "The gap in r²SCAN is usually too narrow, unless a real 4f level lies inside it."], "caution": "Some of these results are doubtful; see the notes after them.", "structure": {"cell": {"a": 5.311, "b": 7.036, "c": 10.633, "alpha": 74.89, "beta": 76.24, "gamma": 73.38}, "sites": [["Pr", "2i", 0.1304, 0.4204, 0.3145], ["Pr", "2i", 0.3449, 0.2948, 0.9519], ["Mo", "2i", 0.4666, 0.7905, 0.4193], ["B", "2i", 0.0425, 0.9114, 0.1369], ["B", "2i", 0.2386, 0.7483, 0.8443], ["O", "2i", 0.0248, 0.7182, 0.1448], ["O", "2i", 0.0471, 0.6444, 0.8599], ["O", "2i", 0.1904, 0.9569, 0.8151], ["O", "2i", 0.1925, 0.3165, 0.5567], ["O", "2i", 0.2663, 0.9754, 0.0765], ["O", "2i", 0.2677, 0.7093, 0.5697], ["O", "2i", 0.3595, 0.0552, 0.378], ["O", "2i", 0.4211, 0.6729, 0.2993], ["O", "2i", 0.4897, 0.6366, 0.8656]], "relaxed_in": "r²SCAN", "starting_structure": "a measured one from the Crystallography Open Database"}, "values": {"gap_slope_with_pressure_meV_per_GPa": -55.3, "gap_slope_with_log_volume_eV": 4.65, "least_direct_gap_slope_with_log_volume_eV": null, "hydrostatic_bulk_modulus_GPa": 84.0}, "ground_state": {"method": "r²SCAN", "program": "our DFT code", "energy_above_hull_meV_per_atom": 0, "band_gap_eV": 3.59, "magnetic_order_without_4f_moments": "none"}, "notes_on_the_results": {"notes": ["With 2% less and more volume (steps of 0.02 in ln V), and the shape and atoms relaxed, the pressure changes by +1.73 and −1.63 GPa, which is a bulk modulus of 84.0 GPa. Each 1% of volume changes a by 0.38%, b by 0.33% and c by 0.44%, and the angles too.", "The r²SCAN gap changes by −95 meV when squeezed and by +91 meV when stretched, so dE/d ln V is 4.65 eV and dE/dP is −55.3 meV per GPa.", "The least direct gap changes by −79 meV when squeezed and by +65 meV when stretched. Those make no single slope. The squeezed side alone gives a dE/d ln V of 3.97 eV and the stretched side 3.27, and neither counts as a result."]}, "run_times": {"this_property": ["Our DFT code, r²SCAN relaxation in a fixed cell, 11 runs (28 atoms, 120 k-points): from 39 s (5 steps) to 83 s (3 steps) on 16 vCPUs, summing to 10 min.", "Our DFT code, r²SCAN single point with band energies, 3 runs (28 atoms, bands at 64 k-points): from 13 s (30 k-points) to 13 s (24 k-points) on 16 vCPUs (AMD EPYC), summing to 39 s.", "Together these used 2.9 vCPU-hours."]}}